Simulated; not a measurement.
{"step": "SiH2I* → SiHI* + H*", "face": "ZrSi₂(021)", "about": "Part of a network of reactions for the thermal atomic layer deposition of ZrSi2 on itself. The slab was cut from the crystal at rev-vdW-DF2's lattice (a = 3.698, b = 14.789, c = 3.674 Å), and is 8.9 Å thick, with its lowest 56% of atoms held and Si outermost. In rev-vdW-DF2 it had the lowest surface energy, by only 2.8%, of 36 endings of 9 low-index faces that aren't polar, each in its smallest cell, at chemical potentials midway between those of the film's equilibria with its two neighbouring solids. In rev-vdW-DF2's tests of this slab with Cl, CO and an adatom, a finer k-mesh than the energies' moved an energy of adsorption by up to 0.02 eV (1.3%), a wider cell (where the site was the same) by 0.03 eV (2.3%), and more held layers by 0.10 eV (7.1%), where the percentages are of those energies' mean size. By rev-vdW-DF2's static energies this ending would take up more Si even at the film's Si-poor limit, so a lone fragment here binds to a face that would probably be partly covered.", "method": "Plane-wave PAW DFT in our DFT code. rev-vdW-DF2 made the structures and vibrations, from starts that learned potentials proposed, and r²SCAN+rVV10, optB88-vdW and RPBE are single points on those structures. optB88-vdW is close kin to rev-vdW-DF2, so their agreement shows little, and RPBE has no dispersion, so it binds large fragments too weakly. A star marks what is adsorbed. Each fragment is alone in its cell on a clean face, where a film that grows is crowded and rough. Energies are electronic, with no zero-point energy unless they say so. The slab is Zr18Si36, with its lowest 30 atoms held, in a cell of 0.92 nm² by 25 Å, with a dipole correction. Its k-mesh is 2×2 shifted for structures and 3×3 for energies, which are extrapolated from a Gaussian smearing of 0.2 eV. Each energy had a search for lower electronic states. rev-vdW-DF2's also tested for a magnet, and the other methods have spin only where it found one. Wavenumbers are with the slab held still, so by the reduced mass the stretch of a bond to one of its atoms is too low, by up to about half where that atom is much the lighter. Reactants and products are each at their lowest found, and apart, from runs that aren't among those timed here. Atoms count as bonded within 1.22 times the sum of their covalent radii plus 0.1 Å, and hollows of different stacking aren't told apart.", "search": "The learned potential PET-MAD began 18 scans and 40 guesses with the bonds half made, and refined the lowest, which it also tried at 24 other places. Another learned potential climbed from 32 copies of the lowest tops. DFT tried 2 of the lowest paths, and a lower one may exist. Moves between sites and conformers are taken to be faster than the step. One calculator jumped between all these structures, which is the likely cause of any warning on its trajectory's energy.", "known_errors": ["Against 15 barriers of small molecules on Ru, Rh, Ir and NiAl, derived from measurements (three are those of functionals that match molecular beams, one of them RPBE), the mean absolute error was 0.41 eV (46% of the mean size) in rev-vdW-DF2, 0.50 (55%) in r²SCAN+rVV10, 0.35 (39%) in optB88-vdW and 0.16 (18%) in RPBE. On average rev-vdW-DF2 put the 7 from the gas 0.56 eV (77%) too low, the 5 splittings on the surface 0.29 eV (31%) too low and the 3 recombinations 0.28 eV (22%) too high. In rev-vdW-DF2, 29 differences between them of over 0.2 eV (0.87 on average) were 58% off, and 86% had the right sign. So rev-vdW-DF2 missed our pass mark (0.2 eV and 25%, with differences under 50% off and 85% right in sign). RPBE met it. Trends between faces are barely tested. No measured case had a halogen, a precursor or a large ligand, or was on Mo or a silicide.", "A random 162 steps were searched again on PET-MAD alone, about three times as hard and from another seed. In rev-vdW-DF2 its top was over 0.1 eV lower (about 14% of a typical barrier) in 24, and that much higher in 11. Only 10 of the lower ones were converged saddles that lead to the products, and those were at most 0.5 eV lower.", "As a test of the program alone, VASP made r²SCAN+rVV10 single points on the same structures for 1099 steps of smaller fragments without spin. Its barriers differed from our DFT code's by a mean 0.004 eV (0.6% of their mean size), and by at most 0.03."], "outcome": "The top is a saddle that was converged on DFT's forces, with a negative curvature along its mode. DFT relaxations from its two sides gave the structures before and after it. Those could stop at 0.05 eV/Å, so either may be a shelf and no true minimum.", "top_above_the_reactants_eV": {"rev-vdW-DF2": 0.48, "r²SCAN+rVV10": 0.57, "optB88-vdW": 0.59, "RPBE": 0.52, "range": "0.11 eV, 20% of their mean size (0.11 eV without RPBE)"}, "reaction_energy_eV": {"rev-vdW-DF2": -0.33, "r²SCAN+rVV10": -0.44, "optB88-vdW": -0.27, "RPBE": -0.34, "range": "0.17 eV, 49% of their mean size (0.17 eV without RPBE)", "signs": "agree"}, "rates": {"about": "By transition-state theory, at kT/h over the highest in free energy of the top and the two sides, with no tunnelling, diffusion or count of equivalent paths. Where two fragments meet, a constant is per site, and is to be multiplied by both coverages. The adsorbate's atoms vibrate harmonically on a rigid slab, with imaginary modes and those under 50 cm⁻¹ raised to that, which understates the entropy of what is loosely bound.", "°C": [200, 300, 400], "forward": {"rev-vdW-DF2_zero_point_change_to_the_top_eV": -0.09, "rev-vdW-DF2_prefactor_over_the_top_at_300_°C_per_s": "4.0e+12", "log10_rate_constant_per_s": {"rev-vdW-DF2": [8.4, 9.2, 9.7], "r²SCAN+rVV10": [7.5, 8.4, 9.1], "optB88-vdW": [7.2, 8.2, 8.9], "RPBE": [8.0, 8.8, 9.4], "range": [1.2, 1.0, 0.8], "range_without_RPBE": [1.2, 1.0, 0.8]}}, "backward": {"rev-vdW-DF2_zero_point_change_to_the_top_eV": -0.05, "rev-vdW-DF2_prefactor_over_the_top_at_300_°C_per_s": "3.3e+12", "log10_rate_constant_per_s": {"rev-vdW-DF2": [4.4, 5.8, 6.8], "r²SCAN+rVV10": [2.4, 4.2, 5.4], "optB88-vdW": [3.9, 5.4, 6.5], "RPBE": [3.9, 5.4, 6.5], "range": [2.0, 1.6, 1.4], "range_without_RPBE": [2.0, 1.6, 1.4]}}}, "in_rev-vdW-DF2": {"apart": {"SiH2I*": "Si to 1 Si and 1 Zr; H to 1 Zr", "H*": "H to 1 Si and 1 Zr", "SiHI*": "Si to 2 Si and 1 Zr"}, "along_the_path": {"before": {"eV_against_the_top_on_the_structures_mesh": -0.01, "parting_Si1–H3_Å": 1.6, "bonded": "Si to 1 Si and 2 Zr; H to 1 Zr (×2)"}, "top": {"eV_against_the_top_on_the_structures_mesh": 0.0, "parting_Si1–H3_Å": 1.76, "bonded": "Si to 1 Si and 2 Zr; H to 1 Zr (×2)"}, "after": {"eV_against_the_top_on_the_structures_mesh": -0.16, "parting_Si1–H3_Å": 2.57, "bonded": "Si to 1 Si and 2 Zr; H to 1 Zr; H to 1 Si and 1 Zr"}}, "at_the_top": {"bonds_to_the_slab_Å": {"Si1–Si(s)": [2.29], "Si1–Zr(s)": [2.76, 2.88], "H2–Zr(s)": [2.11], "H3–Zr(s)": [2.07]}, "own_bonds_Å": {"Si1–H2": 1.59, "Si1–H3": 1.76, "Si1–I4": 2.45}, "bader_charge_e": -0.58, "bader_charges_e": {"Si1": 0.96, "H2": -0.63, "H3": -0.45, "I4": -0.46}, "work_function_eV": {"clean": 4.95, "with_it": 4.77}, "d_band_centre_of_the_bonded_atoms_when_clean_eV": 1.31, "largest_move_of_a_slab_atom_Å": 0.32, "wavenumbers_cm-1": "272i 23 31 94 237 319 420 510 752 1112 1219 1484", "structure_Å": "Si1 0.00 0.00 1.05; H2 1.45 0.61 0.80; H3 0.34 -1.65 0.56; I4 0.00 -0.27 3.49; Zr(s) 1.16 1.59 -1.04; Zr(s) -0.91 -1.48 -1.09; Si(s) -1.65 1.25 0.08"}}, "doubts": ["Some of these results are doubtful; see the notes after them."], "notes_on_the_results": {"doubts": ["SiH2I* has a pose 0.24 eV lower in rev-vdW-DF2 that counts as broken, though its Si–I distance is only 3.39 Å, so its energy depends on where a bond is taken to end."]}, "run_times": ["a search for a fragment's poses with the learned potential PET-MAD (58 atoms): 237 s on 16 vCPUs (Intel Xeon).", "a search for a step's saddles with the learned potential PET-MAD (58 atoms): 752 s on 16 vCPUs (AMD EPYC).", "rev-vdW-DF2 search for a saddle and its ends in our DFT code, with the learned potential PET-MAD choosing the steps (58 atoms): 242 s on 16 vCPUs (Intel Xeon).", "rev-vdW-DF2 relaxation of a slab in our DFT code (54 atoms): 18 s on 16 vCPUs (AMD EPYC).", "rev-vdW-DF2 single point on a slab in our DFT code, with a search for lower electronic states, 3 runs (54 to 58 atoms): 11 to 153 s each on 16 vCPUs (AMD EPYC, Intel Xeon).", "r²SCAN+rVV10 single point on a slab in our DFT code, with a search for lower electronic states, 2 runs (54 to 58 atoms): 105 to 194 s each on 16 vCPUs (Intel Xeon).", "optB88-vdW single point on a slab in our DFT code, with a search for lower electronic states, 2 runs (54 to 58 atoms): 50 to 57 s each on 16 vCPUs (Intel Xeon).", "RPBE single point on a slab in our DFT code, with a search for lower electronic states, 2 runs (54 to 58 atoms): 16 to 24 s each on 16 vCPUs (AMD EPYC).", "searches for saddles and their ends with a learned potential, and not DFT (58 atoms): 17 s on one shared H100.", "rev-vdW-DF2 force constants of an adsorbate by finite differences in our DFT code (58 atoms): 222 s on 16 vCPUs (Intel Xeon)."]}